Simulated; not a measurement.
{"formula": "BiTaO4", "space_group": "Pnna", "property": "Seebeck coefficient against doping and temperature", "of": {"carriers": "holes"}, "method": {"name": "Boltzmann equation at a constant relaxation time, on r²SCAN's bands with spin–orbit coupling", "program": "The DFT code and BoltzTraP2 26.3.1", "known_error": "In our only tests with gaps over 1 eV in r²SCAN, on three oxides and TiCoSb, whose gaps reach 2.2 eV, it fell short of all 14 measured coefficients, typically by a third. Our checks add no k-points between the lines that a note describes, so a value can occasionally be off by several times what they show, above all where many bands cross near an edge, as in a supercell."}, "notes": ["Each mass is that of one parabolic band with as many holes and the same conductivity or Seebeck coefficient.", "The values without an axis are for grains of all orientations side by side.", "While one sign of carrier conducts, the coefficient depends on how the relaxation time changes with energy, and not on its length. The second set of values has scattering in proportion to the density of states, which in doped crystals missed measurements by more, nearly always falling short, and sometimes had the wrong sign.", "Doping only moves the Fermi level in the static crystal's bands, which is crude at 10²¹ per cm³. Phonon drag and polarons are left out, and whether the crystal can be so doped or so heated isn't calculated.", "The remaining notes are on the crystal's structure and ground state.", "With spin–orbit coupling a gap in r²SCAN is usually too narrow, so it needn't be nearer the real one than the gap without."], "caution": "Some of these results are doubtful; see the notes after them.", "structure": {"cell": {"a": 5.66, "b": 11.801, "c": 4.985}, "sites": [["Bi", "4c", 0.25, 0, 0.2209], ["Ta", "4d", 0.6361, 0.25, 0.25], ["O", "8e", 0.0849, 0.0977, 0.9123], ["O", "8e", 0.1435, 0.6959, 0.0058]], "relaxed_in": "r²SCAN", "starting_structure": "a measured one from the Crystallography Open Database"}, "values": {"net_doping_per_cm3": [1e+18, 1e+19, 1e+20, 1e+21], "seebeck_coefficient_microvolt_per_K": {"300 K": [663, 465, 275, 116], "600 K": [758, 559, 362, 172], "900 K": [796, 598, 400, 203]}, "seebeck_coefficient_with_scattering_by_density_of_states_microvolt_per_K": {"300 K": [588, 391, 206, 100], "600 K": [714, 516, 323, 152], "900 K": [764, 565, 368, 177]}, "seebeck_coefficient_by_axis_microvolt_per_K": {"a": {"300 K": [676, 478, 285, 112], "600 K": [754, 555, 358, 162], "900 K": [786, 588, 389, 190]}, "b": {"300 K": [651, 454, 264, 120], "600 K": [767, 569, 373, 190], "900 K": [820, 622, 424, null]}, "c": {"300 K": [640, 443, 257, 125], "600 K": [761, 563, 367, 184], "900 K": [805, 607, 409, 214]}}, "conductivity_over_relaxation_time_1e18_per_ohm_m_s": {"300 K": [0.009, 0.09, 0.88, 8.4], "600 K": [0.0086, 0.086, 0.86, 8.5], "900 K": [0.0083, 0.083, 0.83, 8.2]}, "conductivity_over_relaxation_time_by_axis_1e18_per_ohm_m_s": {"a": {"300 K": [0.016, 0.16, 1.6, 16], "600 K": [0.016, 0.16, 1.6, 16], "900 K": [0.015, 0.15, 1.5, 14]}, "b": {"300 K": [0.0039, 0.039, 0.37, 3.3], "600 K": [0.0036, 0.036, 0.36, 3.7], "900 K": [0.0038, 0.038, 0.38, null]}, "c": {"300 K": [0.0072, 0.071, 0.67, 5.8], "600 K": [0.0064, 0.064, 0.64, 6.4], "900 K": [0.0064, 0.064, 0.64, 6.4]}}, "fermi_level_below_the_valence_band_top_eV": {"300 K": [-0.13, -0.07, -0.01, 0.09], "600 K": [-0.32, -0.2, -0.08, 0.07], "900 K": [-0.53, -0.35, -0.17, 0.03]}, "conductivity_mass_in_electron_masses": {"300 K": [3.1, 3.1, 3.2, 3.3], "600 K": [3.3, 3.3, 3.3, 3.3], "900 K": [3.4, 3.4, 3.4, 3.4]}, "seebeck_mass_in_electron_masses": {"300 K": [3.7, 3.7, 3.9, 4.3], "600 K": [3.9, 3.9, 3.9, 3.7], "900 K": [3.5, 3.5, 3.5, 3.3]}, "highest_power_factor_over_relaxation_time_1e10_W_per_m_K2_s": {"300 K": 11, "600 K": 25, "900 K": 34}, "doping_at_that_power_factor_per_cm3": {"300 K": 8e+20, "600 K": 1e+21, "900 K": 1e+21}, "seebeck_coefficient_at_that_power_factor_microvolt_per_K": {"300 K": 128, "600 K": 172, "900 K": 203}, "gap_of_these_bands_eV": 3.27}, "ground_state": {"method": "r²SCAN", "program": "dft", "energy_above_hull_meV_per_atom": 0, "magnetic_order": "none"}, "notes_on_the_results": {"notes": ["The bands have a gap of 3.27 eV, against a gap of 3.54 eV without spin–orbit coupling.", "Within 0.3 eV of their top, the valence bands have maxima at Γ (one valley) and at the zone-boundary point k = (0, 0.5, 0) (one valley, 0.04 eV lower). Here k is in the reciprocal axes of the conventional cell. Valleys with a barrier of under 15 meV between them count as one. Where two bands cross, the interpolation can make the crossing look like a valley.", "The sums count the calculated bands' states within 1.2 eV of the band edges, with BoltzTraP2's limit on the Fermi function's argument (fd._FD_XMAX) set to 60. For the second set, our script finds the mean squared velocity at each energy in bins of 0.005 meV, on up to eight randomly shifted k-meshes.", "BoltzTraP2 interpolated the bands from 522 k-points that symmetry leaves distinct, and misses further points near the edges by about 1 meV. The crystal's lattice planes lie up to 11.8 Å apart, so each k-point near a band edge was put on a line of 16 across the zone, at right angles to those planes. As a check, the sums were repeated with lines of half as many, and with a Fourier series that is smoother from one line to the next, each time with other random shifts. That changes the given tables of Seebeck coefficients and conductivities by 5% or less, with a coefficient's size taken as at least 86 μV/K and at most 500. Any that it changes by over 5%, or doesn't give, is null, as is an axis's coefficient wherever its conductivity is. So is any mass or power factor that rests on one, or itself changes by over 10%, or whose best doping isn't settled.", "The highest power factor is sought among the dopings of 10¹⁷ to 10²¹ per cm³ that give the coefficient the carriers' own sign, and leave the Fermi level within 0.5 eV of the gap. At 600 and 900 K it is still rising at one of those limits.", "The remaining notes are on the crystal's structure and ground state.", "Without spin–orbit coupling, a wide gap in r²SCAN of an oxide of Bi is typically within about 10% of the measured edge of absorption."]}, "run_times": {"this_property": ["r²SCAN+SOC single point with band energies, 5 runs (24 atoms, 24 k-points): from 30 s (bands at 33 k-points) to 3.1 min (bands at 137 k-points) on 16 vCPUs, summing to 8.8 min.", "BoltzTraP2, band interpolation and Boltzmann transport, 3 runs (24 atoms, 20 bands): from 18 s (290 irreducible k-points) to 27 s (522 irreducible k-points) on 4 vCPUs (Intel Xeon), summing to 70 s.", "BoltzTraP2, band interpolation and search for valleys (24 atoms, 20 bands, 116 irreducible k-points): 2 s on 4 vCPUs (AMD EPYC).", "Together these used 2.4 vCPU-hours."]}}